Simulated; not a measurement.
{"fragment": "HCHO", "formula": "CH2O", "covered_by": "(Cp)*, 4 in the cell, or 2.3 a nm²", "abbreviations": {"Cp": "cyclopentadienyl, C5H5"}, "face": "Mo(110)", "about": "Part of a network of reactions for the thermal atomic layer deposition of Mo on itself. The slab was cut from the crystal at rev-vdW-DF2's lattice (a = 3.149 Å), and is 6.7 Å thick, with its lowest 50% of atoms held. In rev-vdW-DF2's tests of this slab with Cl, CO and an adatom, a finer k-mesh than the energies' moved an energy of adsorption by up to 0.03 eV (1.5%), a wider cell (where the site was the same) by 0.02 eV (0.8%), and more held layers by 0.02 eV (0.9%), where the percentages are of those energies' mean size. ", "method": "Plane-wave PAW DFT in our DFT code. rev-vdW-DF2 made the structures and vibrations, from starts that learned potentials proposed, and r²SCAN+rVV10, optB88-vdW and RPBE are single points on those structures. optB88-vdW is close kin to rev-vdW-DF2, so their agreement shows little. RPBE has no dispersion, so it binds large fragments too weakly, to the slab and to each other. A star marks what is adsorbed. Energies are electronic, with no zero-point energy unless they say so. PET-MAD ran with D3 dispersion. The slab is Mo100, with its lowest 50 atoms held, in a cell of 1.75 nm² by 22.5 Å, with a dipole correction. Its k-mesh is 2×2 shifted for structures and 3×3 for energies, which are extrapolated from a Gaussian smearing of 0.2 eV. Each energy had a search for lower electronic states. rev-vdW-DF2's also tested for a magnet, and the other methods have spin only where it found one. In a bond or a structure the slab's atoms are marked (s) and the layer's (l), and z is from the slab's highest atom under the layer alone. Atoms count as bonded within 1.22 times the sum of their covalent radii plus 0.1 Å, and hollows of different stacking aren't told apart. Wavenumbers are with the slab held still, so by the reduced mass the stretch of a bond to one of its atoms is too low, by up to about half where that atom is much the lighter. The layer is held still too, so the stretch of a heavy atom's bond to one of its light atoms can be several times too low. The layer's copies are spectators, and whatever the equation names is added to them. Every structure has that same count, which stay whole on the slab but are arranged anew, and its energy is taken against the layer alone, as its own search arranged it, which needn't be the lowest way. What is added can squeeze the spectators into the rest of a small cell, which can cost more than on a wide face at this coverage. Only a metal atom that is added, bare or in a complex, may bond to spectators, and not if one of its ligands is their like. Any other bond to one counts as another species, and so as another step. Whether such a layer would form, or last at a process's temperature, isn't tested here.", "the_layer_alone_in_rev-vdW-DF2": {"copies_by_their_bonds": {"C to 1 Mo; C to 2 Mo (×4)": 4}}, "known_errors": ["Against 9 binding energies of H, O and small molecules on Ru, Rh and Ir, derived from measurements, the mean absolute error was 0.33 eV (29% of the mean size) in rev-vdW-DF2, 0.49 (43%) in r²SCAN+rVV10, 0.33 (29%) in optB88-vdW and 0.29 (25%) in RPBE. In rev-vdW-DF2, all of them were too strong. RPBE's error is mostly that of NH₃ and two alkanes, which it binds too weakly or not at all. In rev-vdW-DF2, 7 differences between them of over 0.2 eV (0.61 on average) were 25% off, and 100% had the right sign. So rev-vdW-DF2 missed our pass mark (0.2 eV and 25%, with differences under 50% off and 85% right in sign). Trends between faces are barely tested. No measured case had a halogen, a precursor or a large ligand, or was on Mo or a compound.", "That check is of clean faces. Among spectators only two values were checked, water's binding among O on Ru and CO's barrier to burning among O on Rh (with 0.44 of a layer, against the measured 0.5), and the mean absolute error was 0.18 eV (20% of the mean size) in rev-vdW-DF2, 0.33 (37%) in r²SCAN+rVV10, 0.18 (21%) in optB88-vdW and 0.27 (30%) in RPBE. These are too few for a pass.", "A lower arrangement may exist. A fragment that is no step's reactant has seldom had such a start.", "Of 161 random states and tops on covered faces, a search twice as long from another seed found one lower by over 0.1 eV for 29 (18%), by 1.12 eV at most, and only a higher one for 25. It found one for 1 of the 2 that had none.", "In 14 random cases with no spin in the narrower cells, VASP's r²SCAN+rVV10 gave the saddles' heights over their two ends within 0.008 eV of this program's on average (1.0% of their mean size), and 0.04 eV at worst."], "search": "The learned potential PET-MAD relaxed 73 starts, and then 32 changes to the lowest. Some were set aside, as it broke up (1 start). Another learned potential relaxed the lowest again. DFT relaxed 4 of the proposed structures.", "reaction": "HCHO(g) → HCHO*", "its_energy_eV": {"covered": {"rev-vdW-DF2": -2.35, "r²SCAN+rVV10": -2.66, "optB88-vdW": -2.32, "RPBE": -1.33, "range": "1.33 eV, 61% of their mean size (0.34 eV without RPBE)", "signs": "agree"}, "clean": {"rev-vdW-DF2": -2.39, "r²SCAN+rVV10": -2.68, "optB88-vdW": -2.33, "RPBE": -1.57}}, "rise_from_the_clean_face_eV": {"rev-vdW-DF2": 0.04, "r²SCAN+rVV10": 0.02, "optB88-vdW": 0.02, "RPBE": 0.24, "range": "0.22 eV, of values near zero (0.02 eV without RPBE)", "signs": "too near zero to tell"}, "in_rev-vdW-DF2": {"bonded": "C to 3 Mo; H to 1 Mo; O to 2 Mo", "bonded_on_the_clean_face": "C to 3 Mo; H to 1 Mo; O to 2 Mo", "bonds_to_the_slab_Å": {"C1–Mo(s)": [2.31, 2.43, 2.52], "H2–Mo(s)": [2.09], "O4–Mo(s)": [2.09, 2.26]}, "own_bonds_Å": {"C1–H2": 1.15, "C1–H3": 1.11, "C1–O4": 1.43}, "bader_charge_e": -1.02, "bader_charges_e": {"C1": 0.02, "H2": -0.03, "H3": 0.03, "O4": -1.05}, "work_function_eV": {"the_layer_alone": 3.47, "with_it": 3.56}, "wavenumbers_cm-1": "185 226 328 383 437 493 857 1087 1138 1339 2438 2888", "to_the_nearest_spectators_Å": ["H2–H(l) 2.36", "O4–C(l) 3.03", "H3–H(l) 3.16"], "structure_Å": "C1 0.00 0.00 1.62; H2 0.29 1.08 1.90; H3 0.44 -0.62 2.42; O4 -1.43 -0.07 1.64; Mo(s) -1.37 -1.23 -0.10; Mo(s) 1.30 -1.17 -0.07; Mo(s) 0.47 1.39 -0.16; Mo(s) -2.33 1.32 0.11; H(l) 1.66 2.90 2.50; C(l) -3.88 1.69 1.97; H(l) 2.03 -3.32 2.85"}, "notes": ["Some of the clean face's values are from a cell of another width."], "run_times": ["a search for a fragment's layers with the learned potential PET-MAD (190 atoms): 2,971 s on 16 vCPUs (AMD EPYC).", "anneals by molecular dynamics, and relaxations with a learned potential, and not DFT (140 atoms): 164 s on one shared H100.", "relaxations with a learned potential, and not DFT, 2 runs (140 to 144 atoms): 1 s each on one shared H100.", "rev-vdW-DF2 relaxation of a slab in our DFT code, 8 runs (140 to 144 atoms): 162 to 1,501 s each on 16 vCPUs (AMD EPYC, Intel Xeon).", "rev-vdW-DF2 single point on a slab in our DFT code, with a search for lower electronic states, 4 runs (140 to 144 atoms): 57 to 584 s each on 16 vCPUs (AMD EPYC).", "a search for a fragment's poses with the learned potential PET-MAD (104 atoms): 108 s on 16 vCPUs (AMD EPYC).", "a search for a fragment's poses among spectators with the learned potential PET-MAD (144 atoms): 670 s on 16 vCPUs (Intel Xeon).", "r²SCAN+rVV10 single point on a slab in our DFT code, with a search for lower electronic states, 2 runs (140 to 144 atoms): 380 to 674 s each on 16 vCPUs (AMD EPYC, Intel Xeon).", "optB88-vdW single point on a slab in our DFT code, with a search for lower electronic states, 2 runs (140 to 144 atoms): 106 to 139 s each on 16 vCPUs (AMD EPYC).", "RPBE single point on a slab in our DFT code, with a search for lower electronic states, 2 runs (140 to 144 atoms): 93 to 215 s each on 16 vCPUs (AMD EPYC, Intel Xeon).", "rev-vdW-DF2 force constants of an adsorbate by finite differences in our DFT code (144 atoms): 1,789 s on 16 vCPUs (Intel Xeon)."]}